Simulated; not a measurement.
{"formula": "TaVMo", "space_group": "P4/nmm", "property": "electric field gradients and quadrupole couplings", "method": {"name": "r²SCAN", "program": "dft", "known_error": "In our tests on 74 crystals, 83 quadrupole couplings of various elements lay typically 10% from the measured ones, and within 25% four times in five, though small ones can be far off."}, "notes": ["The gradients are for atoms at rest. Vzz is the tensor's principal value of largest size. A coupling is the size of eQVzz/h, for the isotope's tabulated quadrupole moment Q (Stone, IAEA, INDC(NDS)-0833, 2021).", "Spin–orbit coupling is left out, which can move the gradients at and beside Ta. In our tests it moved some heavy elements' by next to nothing, and Bi's in Bi₂Se₃ by over half."], "caution": "Some of these results are doubtful; see the notes after them.", "structure": {"origin_choice": 2, "cell": {"a": 3.145, "c": 9.475}, "sites": [["Ta", "2c", 0.25, 0.25, 0.0957], ["V", "2c", 0.25, 0.25, 0.4182], ["Mo", "2c", 0.25, 0.25, 0.7333]], "relaxed_in": "r²SCAN", "starting_structure": "a calculated one from the Alexandria database"}, "values": {"sites": {"Ta": {"Vzz_1e21_V_per_m2": 3.7, "asymmetry": 0.0, "isotope": "181Ta", "quadrupole_coupling_size_MHz": 283, "highest_NQR_line_MHz": 60.7}, "V": {"Vzz_1e21_V_per_m2": -1.29, "asymmetry": 0.0, "Vzz_axis": "along c", "isotope": "51V", "quadrupole_coupling_size_MHz": 1.62, "highest_NQR_line_MHz": 0.348}, "Mo": {"Vzz_1e21_V_per_m2": 1.56, "asymmetry": 0.0, "isotope": "95Mo", "quadrupole_coupling_size_MHz": 0.828, "highest_NQR_line_MHz": 0.248}}}, "ground_state": {"method": "r²SCAN", "program": "dft", "energy_above_hull_meV_per_atom": 99, "magnetic_order": "none"}, "notes_on_the_results": {"notes": ["By Löwdin's projections, V's d orbitals hold 3.90 electrons, and dxy + dx²−y² − (dxz + dyz)/2 − dz² is −0.04, with z along the axis of Vzz. These counts move charge from anions to cations, so they compare only between sites with like neighbours, and to about 0.03 electron. A positive imbalance makes Vzz more positive, but uneven p orbitals, which aren't counted, often outweigh it.", "At Ta and Mo, a coarser mesh of k-points may change the gradient by up to a quarter, or by 0.04 × 10²¹ V/m² where it is small."]}, "run_times": {"this_property": ["r²SCAN single point with electric field gradients (6 atoms, 3,888 k-points): 13 s on 16 vCPUs (Intel Xeon).", "r²SCAN single point with electric field gradients (6 atoms, 1,960 k-points): 22 s on 4 vCPUs (Intel Xeon).", "r²SCAN single point (6 atoms, 968 k-points): 12 s on 4 vCPUs (AMD EPYC).", "Together these used 5.7 vCPU-minutes."]}}